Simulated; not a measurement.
{"formula": "Y6IrS5", "space_group": "C2/m", "property": "optical response and colour of a metal", "method": {"name": "r²SCAN", "program": "dft", "known_error": "In our tests on 21 metals, its reflectance near 633 nm missed the measured one by 4 percentage points in the median, but by 19 to 28 in copper, TiN and AuAl₂, and in an earlier test by 38 in VN."}, "notes": ["The spectrum is that of independent particles, without local fields or spin–orbit coupling. The free electrons' damping isn't calculated, but taken as 0.1 eV. The transitions between bands are smeared by 0.1 eV, and their lifetimes, which would smooth peaks and dips, are left out.", "A reflectance is a flat surface's at normal incidence, and the colour is that of its mirror reflection in daylight. They and ε are means over polarisations. The film is free-standing and has that mean ε, and the sunlight is AM1.5G. The sphere is far smaller than the wavelength, and a value for a range is a mean over photon energy. The dip is the lowest clear local minimum from 390 to 750 nm, and its place is only rough.", "The lowest plasmon is taken as the first energy at which ε₁ rises through zero with an ε₂ under 2, or under 5 if that zero is sharp. The strongest peak of energy loss can lie far higher. Over 8 eV ε₁ often grazes zero, so the plasmon can be many eV wide, and another zero could have counted. Its energy hasn't been tested against measurement."], "structure": {"cell": {"a": 6.88, "b": 11.915, "c": 6.845, "beta": 109.56}, "sites": [["Y", "4i", 0.2429, 0, 0.7559], ["Y", "8j", 0.2423, 0.1622, 0.2421], ["Ir", "2a", 0, 0, 0], ["S", "2d", 0, 0.5, 0.5], ["S", "4g", 0, 0.3341, 0], ["S", "4h", 0, 0.1728, 0.5]], "relaxed_in": "r²SCAN", "starting_structure": "a calculated one from the Alexandria database"}, "values": {"unscreened_plasma_energy_of_free_electrons_eV": 2.3, "least_unscreened_plasma_energy_over_polarisations_eV": 2.02, "polarisation_of_plasmon_and_onset": "in the direction in which the crystal conducts best", "lowest_plasmon_eV": 12.75, "interband_onset_eV": null, "reflectance_percent": {"450 nm": 27, "550 nm": 31, "633 nm": 43, "650 nm": 42}, "permittivity_at_633_nm": {"ε1": -0.62, "ε2": 9.5}, "dip_in_reflectance": {"wavelength_nm": 510, "reflectance_percent": 23}, "interband_ε2": {"0.5 eV": 43, "0.75 eV": 27, "1 eV": 19, "1.25 eV": 14, "1.5 eV": 14, "2 eV": 8.8, "3 eV": 5.3, "5 eV": 6.5}, "plasmonic_quality_−ε1/ε2_at_633_nm": 0.07, "colour_CIELAB": {"L*": 64, "a*": 12, "b*": 10, "C*": 16}, "sunlight_absorbed_by_an_opaque_piece_percent": 57, "daylight_through_a_10_nm_film_percent": 55, "width_of_hyperbolic_range_eV": 0.0, "absorption_of_a_small_sphere_in_water_um2_per_um3": {"400 to 700 nm": 22, "700 to 1350 nm": 9.9}, "mean_interband_ε2_from_800_to_2500_nm": 22}, "ground_state": {"method": "r²SCAN", "program": "dft", "energy_above_hull_meV_per_atom": 0, "magnetic_order": "none"}, "notes_on_the_results": {"notes": ["The free electrons' plasma energy is 2.30 eV (2.4 at 34° from a, 2.4 along b and 2.0 at 14° from c). The plasmon is given for light polarised in the direction in which the crystal conducts best. That polarisation's ε₁ first rises through zero at 1.31 eV, but with an ε₂ of 14 that is too damped to count as a plasmon. The lowest zero that is sharp, or has little loss, is the plasmon at 12.75 eV.", "Up to 8 eV, the mean ε₂ of the transitions between bands has local peaks of 6.2 at 3.5 eV and 7.8 at 6.4 eV. For light polarised in the direction in which the crystal conducts best, the ε₂ of the transitions between bands is already over 1 at 0.3 eV, the lowest energy that is looked at, so no onset is given. A clear window, in which it stays under 1 just above the plasmon, is looked for only where the plasmon lies under 5 eV.", "At 633 nm, by axis, ε is −1.6 + 10i at 23° from a, −0.89 + 8.6i along b and 0.66 + 9.7i at 42° from c. Depending on the polarisation, the reflectance runs from 41 to 45%, a contrast of 4 points.", "Between 0.5 and 5 eV, a small sphere of it in water absorbs with its most prominent peak at 2.19 eV, where its cross-section for each volume is 28 μm² per μm³ and ε is −0.39 + 6.7i for the polarisation that absorbs most. By 5 eV that cross-section has risen further, to 35. The sphere's plasmon needs ε₁ near −3.5 and a small ε₂.", "From 0.76 eV to 1.54 eV, ε₁ is negative for one polarisation and positive for another, and that is the widest of several such stretches. But to count as hyperbolic it has to be larger in size than ε₂ in both, and no such range is 0.05 eV wide. Within that stretch it comes nearest at 1.28 eV, where ε is −4.6 + 12i along b and 4.9 + 17i at 8° from c."]}, "run_times": {"this_property": ["r²SCAN single point with independent-particle optics (12 atoms, 294 k-points, 110 empty bands): 19 min on 16 vCPUs (AMD EPYC)."]}}